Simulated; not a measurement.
{"formula": "C4H14CdCl2N2O5S", "space_group": "P2_1", "property": "spin–orbit splittings at the band edges", "method": {"name": "r²SCAN with spin–orbit coupling", "program": "dft", "known_error": "In our tests on 11 semiconductors with no atom heavier than tellurium, r²SCAN's split-off energies were typically 5% under the measured ones (in Carrier and Wei, arXiv:cond-mat/0403409), while its gaps are usually too narrow, and its spin splittings have had only one test against measurement (Sakano et al., arXiv:1205.3005)."}, "notes": ["The bands, and so the gap, were made self-consistent with spin–orbit coupling, with no atom moved.", "The remaining notes are on the crystal's structure and ground state.", "The gap in r²SCAN+rVV10 is typically 20 to 30% too narrow, by our tests."], "values": {"r²SCAN_gap_without_the_coupling_eV": 5.08, "r²SCAN_gap_with_the_coupling_eV": 5.08, "valence_top_at": "Γ", "conduction_bottom_at": "Γ", "valence_spin_splitting_meV": 0, "valence_spin_splitting_coefficient_α_eV_Å": "under 0.05", "conduction_spin_splitting_meV": 0, "conduction_spin_splitting_coefficient_α_eV_Å": "under 0.05"}, "structure": {"cell": {"a": 9.156, "b": 7.364, "c": 9.291, "beta": 115.18}, "sites": [["N", "2a", 0.0345, 0, 0.1652], ["N", "2a", 0.2645, 0.1473, 0.461], ["H", "2a", 0.0776, 0.5065, 0.931], ["H", "2a", 0.062, 0.6108, 0.6862], ["H", "2a", 0.0636, 0.371, 0.6947], ["H", "2a", 0.0865, 0.8771, 0.1562], ["H", "2a", 0.0669, 0.2808, 0.1597], ["H", "2a", 0.1475, 0.9821, 0.5645], ["H", "2a", 0.1362, 0.5478, 0.3531], ["H", "2a", 0.219, 0.551, 0.5381], ["H", "2a", 0.1616, 0.1502, 0.0622], ["H", "2a", 0.2076, 0.2676, 0.4688], ["H", "2a", 0.2385, 0.8658, 0.4561], ["H", "2a", 0.3764, 0.1402, 0.5589], ["H", "2a", 0.3678, 0.0401, 0.3168], ["H", "2a", 0.3621, 0.2801, 0.3214], ["Cd", "2a", 0.5014, 0.905, 0.0077], ["C", "2a", 0.0082, 0.9915, 0.3128], ["C", "2a", 0.137, 0.1582, 0.1668], ["C", "2a", 0.1673, 0.9844, 0.4573], ["C", "2a", 0.2942, 0.1568, 0.3156], ["O", "2a", 0.1348, 0.4903, 0.4479], ["O", "2a", 0.1387, 0.6482, 0.1802], ["O", "2a", 0.2952, 0.4915, 0.0678], ["O", "2a", 0.3294, 0.8173, 0.1191], ["O", "2a", 0.4237, 0.6024, 0.3408], ["S", "2a", 0.3015, 0.6405, 0.1795], ["Cl", "2a", 0.2974, 0.1499, 0.8364], ["Cl", "2a", 0.3822, 0.6636, 0.7777]], "relaxed_in": "r²SCAN+rVV10", "starting_structure": "a measured one from the Crystallography Open Database"}, "ground_state": {"method": "r²SCAN+rVV10", "program": "dft", "energy_above_hull_meV_per_atom": 116, "magnetic_order": "none"}, "notes_on_the_results": {"notes": ["Without the coupling, neither edge is a threefold level that lies clear of the other bands, so no split-off energy is given.", "Spins at the valence edge: the band's two branches lie within 1 meV of each other. Near Γ they have no splitting that is linear in k, or one with a coefficient under 0.05 eV Å. The fit gives about 0.009, which is too small to be resolved here.", "Spins at the conduction edge: the band's two branches lie within 1 meV of each other. Near Γ they have no splitting that is linear in k, or one with a coefficient under 0.05 eV Å."]}, "run_times": {"this_property": ["r²SCAN single point, 2 runs (58 atoms): 14 s (3×3×3 k-mesh) and 30 s (72 k-points) on 16 vCPUs (AMD EPYC).", "r²SCAN single point with band energies, 2 runs (58 atoms, 3×3×3 k-mesh): 19 s (bands at 6 k-points) and 49 s (bands at 68 k-points) on 16 vCPUs (AMD EPYC).", "r²SCAN+SOC single point with band energies (58 atoms, 3×3×3 k-mesh, with a search for the band edges over many further k-points): 3.7 min on 16 vCPUs (AMD EPYC).", "Together these used 89 vCPU-minutes."]}}